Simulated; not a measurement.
{"formula": "Ti2TaPt9", "space_group": "P4/mmm", "property": "magnetic ground state among collinear orders", "method": {"name": "r²SCAN", "program": "dft", "known_error": "On metals with no moment on V to Ni or in an f shell in our tests, it told rightly whether a magnet has a net moment or is an antiferromagnet in 4 of 7, gave moments to 7 of 18 that have no magnetic order, and made weak magnets' moments several times too large. Its competing phases and elements may have used any of our builds. Put on one zero, their energies agreed within 0.13 meV per atom in nine of ten, but about one magnetic run in fifty ended in another state."}, "notes": ["The moments are spins alone, and a site's is that within a sphere whose radius is about 0.4 of its atom's shortest bond.", "The values with spin–orbit coupling rest on a further run, with no atom moved and the spins started along c. All the others leave it out."], "caution": "Some of these results are doubtful; see the notes after them.", "structure": {"cell": {"a": 3.941, "c": 11.807}, "sites": [["Ti", "2g", 0, 0, 0.3378], ["Ta", "1a", 0, 0, 0], ["Pt", "1c", 0.5, 0.5, 0], ["Pt", "2e", 0, 0.5, 0.5], ["Pt", "2h", 0.5, 0.5, 0.3333], ["Pt", "4i", 0, 0.5, 0.1668]], "relaxed_in": "r²SCAN", "starting_structure": "a calculated one from the Alexandria database"}, "values": {"magnetic_order": "antiferromagnetic", "kind_of_order_is_decided_in_this_method": false, "net_moment_μB_per_formula_unit": 0.0, "site_moments_μB": {"Ti": [0.28, -0.28], "Ta": [0.06, -0.06]}, "with_spin_orbit": {"sizes_of_spin_moments_μB": {"Ti": 0.27}}, "without_it_on_the_same_k_points": {"sizes_of_spin_moments_μB": {"Ti": 0.33}}, "list_of_orders": [{"order": "the ground state's order (spins opposed in all of the Ti–Ti pairs at 3.83 Å and none at 7.98 Å)", "energy_meV_per_magnetic_atom": -3.0}, {"order": "spins opposed in all of the Ti–Ti pairs at 3.83 Å and all at 7.98 Å", "energy_meV_per_magnetic_atom": -1.6}, {"order": "parallel spins", "energy_meV_per_magnetic_atom": 0}, {"order": "spins opposed in none of the Ti–Ti pairs at 3.83 Å and all at 7.98 Å (0.2 μB on Ti)", "energy_meV_per_magnetic_atom": 1.1}]}, "ground_state": {"method": "r²SCAN", "program": "dft", "energy_above_hull_meV_per_atom": 54}, "notes_on_the_results": {"notes": ["By their coarse meshes of k-points, the list's energies can be several meV off.", "The magnetic order is undecided, since the lowest states are too close to rank with confidence. One of them has a net moment of 0.5 μB per formula unit, and the values are for another. Spins are opposed in all of the Ti–Ti pairs at 3.83 Å and in all at 3.94 Å. DFT often gives a metal weak moments that the real one lacks, so this one's may not be real.", "This is the lowest state found from 13 collinear starts. The list's distances and energies, per Ti, are from rougher runs with fewer k-points, on the structure relaxed from parallel spins. With the full k-points, and relaxed only where that promised a gain, this state lies 3.5 meV per Ti below parallel spins. Relaxing this order promised next to no gain, so its structure is the one to which the parallel start relaxed. The list leaves out the state without moments, which lies at +1.3."]}}